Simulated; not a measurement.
{"formula": "Zr2S2IBr", "space_group": "Pmm2", "property": "relaxed structure and formation energy", "method": {"name": "r²SCAN+rVV10", "program": "dft", "known_error": "On layered crystals in our tests, it missed measured formation enthalpies by 0.08 eV per atom and volumes by 1.9% on average. Its competing phases and elements may have used any of our builds. Put on one zero, their energies agreed within 0.13 meV per atom in nine of ten, but about one magnetic run in fifty ended in another state."}, "notes": ["The values with spin–orbit coupling rest on a further run, with no atom moved. All the others leave it out.", "The hull is built from a list of measured and predicted phases of these elements, in the same method. Most of those were relaxed by a learned potential and then loosely by DFT, which in a few left the potential's cell as it was.", "In our tests the cohesive energies of 22 transition metals missed by 0.4 eV per atom on average, and a compound carries its elements' errors in proportion.", "The states at the Fermi level are averaged over about 0.1 eV.", "A label such as Zr1 counts that element's sites, in the structure's order.", "Our list of phases has no other structure of this formula, so none was compared."], "caution": "Some of these results are doubtful; see the notes after them.", "structure": {"cell": {"a": 3.79, "b": 5.061, "c": 8.135}, "sites": [["Zr", "1a", 0, 0, 0], ["Zr", "1d", 0.5, 0.5, 0.1934], ["S", "1b", 0, 0.5, 0.9759], ["S", "1c", 0.5, 0, 0.2161], ["I", "1b", 0, 0.5, 0.4679], ["Br", "1c", 0.5, 0, 0.7561]], "relaxed_in": "r²SCAN+rVV10", "before_relaxation": {"source": "a calculated one from the Open Quantum Materials Database", "space_group": "Pmm2", "cell": {"a": 3.788, "b": 5.093, "c": 9.221}, "sites": [["Zr", "1a", 0, 0, 0], ["Zr", "1d", 0.5, 0.5, 0.1726], ["S", "1b", 0, 0.5, 0.9782], ["S", "1c", 0.5, 0, 0.1931], ["I", "1b", 0, 0.5, 0.4177], ["Br", "1c", 0.5, 0, 0.7814]]}}, "values": {"formation_energy_eV_per_atom": -1.653, "energy_above_hull_meV_per_atom": 2, "cohesive_energy_eV_per_atom": 5.16, "band_gap_eV": 0.0, "states_at_fermi_level_per_eV_per_atom": 0.36, "unenhanced_sommerfeld_coefficient_mJ_per_K2_per_mol_of_atoms": 0.84, "density_g_per_cm3": 4.82, "volume_Å3_per_atom": 26.01, "magnetic_order": "none", "formation_energy_with_spin_orbit_eV_per_atom": -1.649, "band_gap_with_spin_orbit_eV": 0.0, "states_at_fermi_level_with_spin_orbit_per_eV_per_atom": 0.36, "dimensions_of_bonding": 2, "is_polar": true, "nearest_neighbours_Å": {"Zr–S": 2.54, "Zr–Br": 2.74, "Zr–I": 2.93}, "neighbours": {"Zr1": "4 S (2 at 2.54 and 2 at 2.59 Å) and 2 Br at 2.74 Å [ZrS₄Br₂ octahedron, angles 87 to 94°]", "Zr2": "4 S (2 at 2.54 and 2 at 2.59 Å) and 2 I at 2.93 Å [ZrS₄I₂ octahedron, angles 81 to 94°]", "S1": "4 Zr (2 at 2.54 and 2 at 2.59 Å)", "S2": "4 Zr (2 at 2.54 and 2 at 2.59 Å)", "I": "2 Zr at 2.93 Å (81° apart)", "Br": "2 Zr at 2.74 Å (87° apart)"}, "shortest_distances_of_other_pairs_Å": {"Zr–Zr": 3.53}, "lowest_mixture_of_other_formulas": [{"formula": "Zr2S3", "space_group": "C2/m", "share_of_atoms": 0.417, "formation_energy_eV_per_atom": -1.889, "structure_is_by_analogy": true}, {"formula": "ZrBr4", "space_group": "P2/c", "share_of_atoms": 0.208, "formation_energy_eV_per_atom": -1.582, "structure_is_by_analogy": true}, {"formula": "ZrI4", "space_group": "P2/c", "share_of_atoms": 0.208, "formation_energy_eV_per_atom": -1.061, "structure_is_from": "the Materials Project"}, {"formula": "ZrS", "space_group": "P-6m2", "share_of_atoms": 0.167, "formation_energy_eV_per_atom": -1.906, "structure_is_by_analogy": true}], "energy_above_that_mixture_meV_per_atom": 2}, "notes_on_the_results": {"notes": ["DFT reaches this structure both by itself and after a learned potential has taken the relaxation's first steps. No distortion of lower symmetry was looked for, except any that an order of spins or orbitals brings, so the crystal may be unstable against one.", "The crystal's relaxation moved far from the starting structure.", "Through its 4 S and 2 Br, Zr1 shares edges with 6 Zr, and corners with 2 Zr (Zr–S–Zr 171°). Through its 4 S and 2 I, Zr2 shares edges with 6 Zr, and corners with 2 Zr (Zr–S–Zr 172°).", "The strongest bonds, judged by their lengths, form layers, and the shortest contact between those is I–Br at 3.94 Å.", "The formation energy is relative to ω-Zr (lower in r²SCAN+rVV10 than its usual form), orthorhombic S₈, solid I₂ and solid Br₂.", "No lower state came from starting with parallel or opposed spins."]}, "run_times": {"relaxation_and_ground_state": ["The learned potential PET-MAD, first guess at the structure, which DFT may not use (6 atoms): 12 s on 4 vCPUs (AMD EPYC).", "r²SCAN+rVV10 single point, 11 runs (6 atoms): from 9 s (240 k-points, light settings) to 31 s (210 k-points, spin-polarised, light settings) on 4 vCPUs (Intel Xeon), summing to 3.5 min.", "r²SCAN+rVV10 single point, 8 runs (12 atoms, spin-polarised, light settings): from 6 s to 24 s (both of those: 120 k-points) on 16 vCPUs, summing to 1.9 min.", "r²SCAN+rVV10 relaxation, 2 runs (6 atoms, 8 steps): 11 s (210 k-points) and 24 s (560 k-points) on 16 vCPUs (Intel Xeon).", "r²SCAN+rVV10 relaxation, 2 runs (6 atoms): 20 s (80 k-points, 6 steps) and 20 s (108 k-points, 8 steps) on 4 vCPUs (Intel Xeon).", "r²SCAN+rVV10 single point with band energies (6 atoms, 288 k-points, bands at 250 k-points): 14 s on 16 vCPUs (Intel Xeon).", "r²SCAN+rVV10 single point with density of states (6 atoms, 128 k-points, 1,024-point k-mesh for the density of states): 15 s on 16 vCPUs (Intel Xeon).", "r²SCAN+rVV10+SOC single point with density of states (6 atoms, 128 k-points, 1,024-point k-mesh for the density of states): 26 s on 16 vCPUs (Intel Xeon).", "Together these used 72 vCPU-minutes."]}}